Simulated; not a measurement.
{"formula": "Sc6Ge2As3Te", "space_group": "C2/m", "property": "electric field gradients and quadrupole couplings", "method": {"name": "r²SCAN", "program": "dft", "known_error": "In our tests on 74 crystals, 83 quadrupole couplings of various elements lay typically 10% from the measured ones, and within 25% four times in five, though small ones can be far off."}, "notes": ["The gradients are for atoms at rest. Vzz is the tensor's principal value of largest size. A coupling is the size of eQVzz/h, for the isotope's tabulated quadrupole moment Q (Stone, IAEA, INDC(NDS)-0833, 2021). A site's number counts its element's sites in the structure's order.", "Spin–orbit coupling is left out, which can move the gradients at and beside Te. In our tests it moved some heavy elements' by next to nothing, and Bi's in Bi₂Se₃ by over half."], "caution": "Some of these results are doubtful; see the notes after them.", "values": {"sites": {"Sc1": {"Vzz_1e21_V_per_m2": 0.22, "asymmetry": 0.39, "isotope": "45Sc", "quadrupole_coupling_size_MHz": 1.2, "highest_NQR_line_MHz": 0.252}, "Sc2": {"Vzz_1e21_V_per_m2": 1.03, "asymmetry": 0.26, "isotope": "45Sc", "quadrupole_coupling_size_MHz": 5.5, "highest_NQR_line_MHz": 1.17}, "Sc3": {"Vzz_1e21_V_per_m2": -1.41, "asymmetry": 0.03, "isotope": "45Sc", "quadrupole_coupling_size_MHz": 7.51, "highest_NQR_line_MHz": 1.61}, "Ge": {"Vzz_1e21_V_per_m2": 6.48, "asymmetry": 0.57, "isotope": "73Ge", "quadrupole_coupling_size_MHz": 30.7, "highest_NQR_line_MHz": 4.98}, "As1": {"Vzz_1e21_V_per_m2": 2.59, "asymmetry": 0.27, "Vzz_axis": "towards a neighbouring Sc", "isotope": "75As", "quadrupole_coupling_size_MHz": 19.5, "highest_NQR_line_MHz": 9.86}, "As2": {"Vzz_1e21_V_per_m2": -0.66, "asymmetry": 0.1, "Vzz_axis": "towards a neighbouring Sc", "isotope": "75As", "quadrupole_coupling_size_MHz": 4.96, "highest_NQR_line_MHz": 2.48}, "Te": {"Vzz_1e21_V_per_m2": 2.6, "asymmetry": 0.03}}}, "structure": {"cell": {"a": 17.203, "b": 3.869, "c": 7.986, "beta": 103.88}, "sites": [["Sc", "4i", 0.1675, 0, 0.0881], ["Sc", "4i", 0.1744, 0, 0.5868], ["Sc", "4i", 0.4977, 0, 0.2289], ["Ge", "4i", 0.3328, 0, 0.1654], ["As", "2a", 0, 0, 0], ["As", "4i", 0.3366, 0, 0.666], ["Te", "2c", 0, 0, 0.5]], "relaxed_in": "r²SCAN", "starting_structure": "a calculated one from the Alexandria database"}, "ground_state": {"method": "r²SCAN", "program": "dft", "energy_above_hull_meV_per_atom": 78, "magnetic_order": "none"}, "notes_on_the_results": {"notes": ["At As2, a coarser mesh of k-points changes the gradient by 17%.", "By Löwdin's projections, As1's p orbital along the axis of Vzz holds 1.38 electrons, and the two across it 1.39 each on average; As2's p orbital along the axis of Vzz holds 1.39 electrons, and the two across it 1.38 each on average. These counts move charge from anions to cations, so they compare only between sites with like neighbours, and to about 0.03 electron. In our tests an imbalance of under 0.2 electron followed the gradient poorly.", "At Sc1, Sc2, Sc3, Ge and Te, a coarser mesh of k-points may change the gradient by up to a quarter, or by 0.04 × 10²¹ V/m² where it is small."]}, "run_times": {"this_property": ["r²SCAN single point with electric field gradients, 2 runs (12 atoms): 12 s (405 k-points) and 17 s (756 k-points) on 16 vCPUs (AMD EPYC).", "r²SCAN single point (12 atoms, 405 k-points): 17 s on 16 vCPUs (AMD EPYC).", "Together these used 12 vCPU-minutes."]}}